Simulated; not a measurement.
{"formula": "CuGaGeS4", "space_group": "I-4", "property": "dielectric response", "method": {"name": "r²SCAN perturbation theory, at 0 K", "program": "dft", "known_error": "In our tests against measurements, in r²SCAN, electronic permittivities over 5, in transition metals' compounds, were typically 16% too high (12 crystals), and static ones under 20 in those compounds were 13% off (10, mostly measured at room temperature)."}, "notes": ["Our six compounds of Cu had electronic permittivities 15 to 38% too high.", "The indices and the reflectance, at normal incidence, hold well below the gap and above the vibrations, and the polarisability is by Clausius and Mossotti's relation. A single permittivity is a mean over directions, and the single index and the reflectance follow from the mean electronic permittivity. The principal indices are listed lowest first, and the birefringence is their spread.", "Tensors have x along a and y in the plane of a and b, and a Born tensor is that of the atom at its site's listed position, with a row for each direction of the field.", "The listed frequencies are harmonic, at Γ and transverse, with each degenerate set given once. Stability away from Γ wasn't calculated.", "The static permittivity is for a cell that keeps its shape, so it leaves out any part from a piezoelectric strain.", "The remaining notes are on the crystal's structure and ground state.", "r²SCAN puts Cu's and Ag's filled d levels too high, so such a compound's gap is typically 0.6 to 1.1 eV too narrow, and can close."], "caution": "Some of these results are doubtful; see the notes after them.", "values": {"static_permittivity": 9.56, "electronic_permittivity": 7.03, "ionic_permittivity": 2.52, "refractive_index": 2.65, "principal_refractive_indices": [2.614, 2.671, 2.671], "birefringence": 0.057, "reflectance_below_the_gap": 0.205, "electronic_polarisability_Å3_per_formula_unit": 22.5, "static_permittivity_tensor": [[9.18, 0, 0], [0, 9.18, 0], [0, 0, 10.3]], "electronic_permittivity_tensor": [[7.13, 0, 0], [0, 7.13, 0], [0, 0, 6.84]], "born_charges_e": [{"site": "Cu", "mean": 0.55, "tensor": [[0.6, 0.08, 0], [-0.08, 0.6, 0], [0, 0, 0.45]]}, {"site": "Ga", "mean": 2.78, "tensor": [[2.47, -0.44, 0], [0.44, 2.47, 0], [0, 0, 3.4]]}, {"site": "Ge", "mean": 2.99, "tensor": [[3.07, 0.68, 0], [-0.68, 3.07, 0], [0, 0, 2.83]]}, {"site": "S", "mean": -1.58, "tensor": [[-1.86, -0.25, -0.87], [-0.09, -1.2, -0.07], [-0.69, 0.1, -1.67]]}], "infrared_active_frequencies_cm-1": [98, 107, 146, 175, 223, 238, 338, 342, 367, 383], "permittivity_that_each_adds": [0.04, 0.17, 0.05, 0.39, 0.27, 0.15, 0.24, 0.74, 0.27, 0.21], "other_optical_frequencies_cm-1": [229, 314, 361], "highest_polar_longitudinal_frequency_cm-1": 407}, "structure": {"cell": {"a": 5.246, "c": 10.254}, "sites": [["Cu", "2a", 0, 0, 0], ["Ga", "2c", 0, 0.5, 0.25], ["Ge", "2b", 0, 0, 0.5], ["S", "8g", 0.2367, 0.2533, 0.6278]], "relaxed_in": "r²SCAN", "starting_structure": "a calculated one, made by putting other elements into a structure from the Materials Project or the Crystallography Open Database and relaxing it with the learned potential PET-OMat"}, "ground_state": {"method": "r²SCAN", "program": "dft", "energy_above_hull_meV_per_atom": 2, "magnetic_order": "none"}, "notes_on_the_results": {"notes": ["The k-mesh may be coarse for the vibrations. It wasn't refined further, since a small error in their forces would change the static permittivity by under 4%.", "Of the 2.52 that the ions add to the mean permittivity, 0.74 comes from the vibration at 342 cm⁻¹ (kinetic energy 65% S, 24% Ga and 10% Ge), 0.39 from that at 175 cm⁻¹ (51% Ga, 38% S and 10% Ge) and 0.27 from that at 367 cm⁻¹ (74% S and 23% Ge). The lowest vibration that adds 0.1 or more is at 107 cm⁻¹ (64% Cu and 19% Ge), and adds 0.17. The polar vibrations' mean frequency, weighted by what each adds and taken over inverse squares, is 222 cm⁻¹. That leaves out those under 107 cm⁻¹, which together add only 0.04.", "The lowest optical vibration's kinetic energy is 53% Cu, 26% S and 21% Ga, and the highest one's 73% S and 27% Ge."]}, "run_times": {"this_property": ["r²SCAN DFPT Γ-point phonons, permittivity and Born charges with their ground state (7 atoms, 5×5×5 k-mesh, further k-points of its own for the field's response): 20 s on 16 vCPUs (AMD EPYC)."]}}